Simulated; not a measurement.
{"formula": "CrVO3", "space_group": "P1", "property": "refractive index and optical absorption", "method": {"name": "r²SCAN+U by independent particles, moved to HSE06's gap, without excitons, local fields, phonons or spin–orbit coupling", "program": "dft", "known_error": "We have no test on magnets, and in our tests on 54 other crystals with direct gaps over 1.2 eV, it missed the refractive index measured below the gap by 3% on average."}, "notes": ["The onsets share the error of HSE06's gap. In our tests on 44 magnetic insulators of 3d metals, HSE06 missed the measured gap, mostly an edge of absorption, by 0.7 eV on average, and was usually too wide.", "The remaining notes are on the crystal's structure and ground state.", "In our tests on oxides, the gap in r²SCAN with a U missed measured ones by 0.5 eV on average, and was about as often too wide as too narrow.", "r²SCAN+U can choose the wrong magnetic order, or give one to a crystal that really has none."], "caution": "Some of these results are doubtful; see the notes after them.", "values": {"refractive_index_at_long_wavelengths": 2.33, "electronic_permittivity": 5.44, "refractive_index_at_589_nm": 2.47, "refractive_index_at_589_nm_by_polarisation": {"at 38° from c": 2.42, "at 44° from b": 2.48, "at 6° from a": 2.52}, "birefringence_at_long_wavelengths": 0.052, "birefringence_at_589_nm": 0.104, "abbe_number": null, "onset_of_direct_absorption_at_1_per_μm_eV": 2.55, "onset_above_band_gap_eV": 0.01, "onset_of_direct_absorption_at_10_per_μm_eV": 2.86, "direct_absorption_at_589_nm_per_μm": 0, "efficiency_of_an_ideal_solar_cell_0.5_μm_thick_by_direct_absorption_percent": 11.3}, "structure": {"cell": {"a": 4.988, "b": 5.416, "c": 7.406, "alpha": 83.29, "beta": 90.02, "gamma": 89.87}, "sites": [["Cr", "1a", 0, 0, 0], ["Cr", "1a", -0.002, 0.6077, 0.8037], ["Cr", "1a", 0.4995, 0.1074, 0.3019], ["Cr", "1a", 0.4994, 0.4963, 0.9992], ["V", "1a", 0.5001, 0.1006, 0.8044], ["V", "1a", 0.5, 0.5037, 0.5012], ["V", "1a", 1.0054, 1.005, 0.4996], ["V", "1a", 1.0021, 0.6049, 0.297], ["O", "1a", 0.1578, 0.957, 0.2439], ["O", "1a", 0.1498, 0.6494, 0.5541], ["O", "1a", 0.1928, 0.3041, 0.9017], ["O", "1a", 0.3035, 0.8, 0.9026], ["O", "1a", 0.3463, 0.4536, 0.2463], ["O", "1a", 0.3505, 0.1454, 0.5537], ["O", "1a", 0.6534, 0.1506, 0.0562], ["O", "1a", 0.6515, 0.4577, 0.7502], ["O", "1a", 0.6955, 0.8032, 0.4007], ["O", "1a", 0.8043, 0.2998, 0.3994], ["O", "1a", 0.8443, 0.6512, 0.0518], ["O", "1a", 0.85, 0.9554, 0.7522]], "relaxed_in": "r²SCAN+U (U = 1 eV on Cr and 1 eV on V)", "starting_structure": "a calculated one from the Materials Project"}, "ground_state": {"method": "r²SCAN+U", "program": "dft", "energy_above_hull_meV_per_atom": 7, "magnetic_order": "antiferromagnetic"}, "notes_on_the_results": {"notes": ["Every transition is moved up by 1.46 eV, which makes the least direct gap 2.55 eV, as in HSE06. That is also its band gap, to within 0.02 eV.", "The transition across r²SCAN+U's least direct gap is weak: its Kane energy 2|p|²/m is 0.01 eV, as a mean over polarisations. No transition at that point up to 3.0 eV higher has a mean Kane energy of 1 eV.", "Some polarisation reaches 1 per μm at 2.55 eV, and at 2.79 eV all of them do, a spread of 0.24 eV.", "Up to 10 eV, the mean ε₂, smoothed, has peaks of 1.7 at 3.4 eV, 3.6 at 4.3 eV and 6.5 at 7.6 eV.", "The mean index rises by 0.2808 from 656 to 486 nm, for an Abbe number of 5.3, which doesn't count, since the crystal absorbs at or near those wavelengths.", "Sunlight (AM1.5G) offers 5.7 mA/cm² above the band gap of 2.54 eV, of which a film 500 nm thick on a mirror, with no reflection at its front, absorbs 5.5. With only the radiative loss of a perfect absorber with that gap, a film's efficiency would be 11.3%. That is as uncertain as the absorption near the edge.", "The shift exceeds the gap that it corrects, so the strength of the absorption near the edge is uncertain. Where that absorption is strong, the index is uncertain too, even at long wavelengths. In a magnet one shift for all transitions is crude, and those within an ion's own shell, which colour many such crystals, are missing."]}, "run_times": {"this_property": ["HSE06 single point with band energies (40 atoms, 24 k-points, bands at 4 k-points, spin-polarised): 56 min on 32 vCPUs (AMD EPYC).", "r²SCAN+U single point with independent-particle optics, 2 runs (40 atoms, 96 k-points, spin-polarised): 4.0 min (1 k-point for the optics, 128 empty bands) and 31 min (177 empty bands) on 16 vCPUs (AMD EPYC).", "Together these used 40 vCPU-hours."]}}